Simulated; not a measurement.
{"formula": "CuNiTe3", "space_group": "Cmc2_1", "property": "electric field gradients and quadrupole couplings", "method": {"name": "r²SCAN", "program": "our DFT code", "known_error": "In our tests on 74 crystals, none a known magnet or with a U, 83 quadrupole couplings lay typically 10% from the measured ones, but small ones can be far off, and in four salts with nearly degenerate d orbitals Fe's Mössbauer splittings were mostly 1.6 to 3 times too large."}, "notes": ["The gradients are for atoms at rest. Vzz is the tensor's principal value of largest size. A coupling is the size of eQVzz/h, for the isotope's tabulated quadrupole moment Q (Stone, IAEA, INDC(NDS)-0833, 2021). A site's number counts its element's sites in the structure's order.", "Spin–orbit coupling is left out, which can move the gradients at and beside Te. In our tests it moved some heavy elements' by next to nothing, and Bi's in Bi₂Se₃ by over half.", "The gradient at Ni is less sure than the known error says. In our repeats of gradients over 0.3 × 10²¹ V/m² that passed our other checks, our DFT code's and VASP's sizes differed by over a quarter at 17 of 48 sites of Ni and 12 of 44 of Ir, against 4% of all others.", "The gradients are those of the magnetic state, whose order, uneven filling of the orbitals or slight distortion can give a site a gradient or an asymmetry that the structure's symmetry forbids. Where it makes a site's atoms differ, the largest is given. An NQR line leaves out the hyperfine field of that order, which would split it."], "caution": "Some of these results are doubtful; see the notes after them.", "structure": {"cell": {"a": 3.972, "b": 20.636, "c": 5.431}, "sites": [["Cu", "4a", 0, 0.0152, 0], ["Ni", "4a", 0, 0.3264, 0.0134], ["Te", "4a", 0, 0.131, 0.7851], ["Te", "4a", 0, 0.2123, 0.226], ["Te", "4a", 0, 0.4428, 0.8081]], "relaxed_in": "r²SCAN", "starting_structure": "a calculated one from the Alexandria database"}, "values": {"sites": {"Cu": {"Vzz_1e21_V_per_m2": 1.25, "asymmetry": 0.62, "Vzz_axis": "along c (towards a neighbouring Cu)", "isotope": "63Cu", "quadrupole_coupling_size_MHz": 6.67, "highest_NQR_line_MHz": 3.54}, "Ni": {"Vzz_1e21_V_per_m2": 1.47, "asymmetry": 0.45, "isotope": "61Ni", "quadrupole_coupling_size_MHz": 5.76, "highest_NQR_line_MHz": 2.97}, "Te1": {"Vzz_1e21_V_per_m2": 39.4, "asymmetry": 0.02}, "Te2": {"Vzz_1e21_V_per_m2": 30.5, "asymmetry": 0.55}, "Te3": {"Vzz_1e21_V_per_m2": 18.1, "asymmetry": 0.87}}}, "ground_state": {"method": "r²SCAN", "program": "our DFT code", "energy_above_hull_meV_per_atom": 69, "magnetic_order": "antiferromagnetic"}, "notes_on_the_results": {"notes": ["By Löwdin's projections, Cu's d orbitals hold 9.76 electrons, and dxy + dx²−y² − (dxz + dyz)/2 − dz² is −0.01, with z along the axis of Vzz. These counts move charge from anions to cations, so they compare only between sites with like neighbours, and to about 0.03 electron. A positive imbalance makes Vzz more positive, but uneven p orbitals, which aren't counted, often outweigh it.", "At Ni, Te1, Te2 and Te3, a coarser mesh of k-points may change the gradient by up to a quarter, or by 0.04 × 10²¹ V/m² where it is small.", "Where the asymmetry is near 1, Vzz's sign and axis say little.", "The remaining notes are on the crystal's structure and ground state.", "Only some starts reach its moments, and DFT often gives such a metal moments that the real one lacks, so this one's may not be real.", "In its magnetic order, a distortion shifts atoms by up to 0.02 Å, which is averaged out in the structure that is given."]}, "run_times": {"this_property": ["Our DFT code, r²SCAN single point with electric field gradients, 2 runs (20 atoms, spin-polarised): 1.8 min (200 k-points) and 5.3 min (432 k-points) on 16 vCPUs (AMD EPYC).", "Our DFT code, r²SCAN single point (20 atoms, 200 k-points, spin-polarised): 88 s on 16 vCPUs (AMD EPYC).", "Together these used 2.3 vCPU-hours."]}}